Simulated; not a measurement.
{"formula": "Ta2Nb10RhAu3", "space_group": "Pmmm", "property": "orbital make-up of the electronic states", "method": {"name": "r²SCAN, with Löwdin's projections of the states", "program": "our DFT code", "known_error": "In our tests on 61 crystals, our DFT code and VASP agreed within 0.05 eV on a centre and 1 point on a share nine times in ten, but another choice of orbitals often changes a share by 10 to 60% of itself, and typically moves a centre by 0.1 eV, or by 0.3 for an early metal's d and 0.7 for a metal's p."}, "notes": ["Our DFT code projects the states on free atoms' orbitals, made orthogonal by Löwdin's method, and our own script averages over energy, so counts and shares are approximate.", "A shell's centre is the mean energy of the middle 80% of its filled states, over all its element's atoms, and its marks are the means around their 10% and 90% points. Its count includes its share of the bonds, so a formally empty shell has one too.", "Energies are from the Fermi level, and states are counted down to −12 eV, or −17 for Ta 5d and Nb 4d. A shell may have gaps between its marks, so its centre is a mean and needn't be a level. Weight in a distant band can pull a mark far out, and the centre too.", "Densities of states are of both spins, and are converged to about 5%, except beside narrow peaks and in dips. Those at the Fermi level are averaged over about 0.1 eV, so beside a steep edge they take in its tail.", "The rest of the states lies in shells that aren't named, such as most elements' outer s, or in no orbital, as between the atoms. Most metals' empty p shells aren't projected on, so their neighbours' counts and shares take in part of that weight.", "These states are calculated without spin–orbit coupling, which would split Au 5d and Ta 5d."], "structure": {"cell": {"a": 5.187, "b": 5.215, "c": 10.391}, "sites": [["Ta", "2m", 0, 0.2534, 0], ["Nb", "2n", 0, 0.2489, 0.5], ["Nb", "2s", 0.5, 0, 0.1197], ["Nb", "2s", 0.5, 0, 0.3732], ["Nb", "4x", 0.2521, 0.5, 0.2459], ["Rh", "1f", 0.5, 0.5, 0], ["Au", "1h", 0.5, 0.5, 0.5], ["Au", "2q", 0, 0, 0.248]], "relaxed_in": "r²SCAN", "starting_structure": "a calculated one, made by putting other elements into a structure from the Materials Project or the Crystallography Open Database and relaxing it with the learned potential PET-OMat"}, "values": {"filled_shells": {"Ta 5d": {"electrons_per_atom": 4.0, "centre_eV": -2.24, "lower_mark_eV": -4.9, "upper_mark_eV": -0.6}, "Nb 4d": {"electrons_per_atom": 4.3, "centre_eV": -2.13, "lower_mark_eV": -5.1, "upper_mark_eV": -0.5}, "Rh 4d": {"electrons_per_atom": 8.1, "centre_eV": -3.31, "lower_mark_eV": -4.2, "upper_mark_eV": -1.4}, "Au 5d": {"electrons_per_atom": 9.4, "centre_eV": -5.77, "lower_mark_eV": -6.1, "upper_mark_eV": -4.0}}, "states_at_the_fermi_level_per_eV_per_atom": 1.33, "mean_states_per_eV_per_atom_in_ranges_from_the_fermi_level": {"−1.5 to 0 eV": 0.88, "−0.3 to 0 eV": 0.85, "0 to 0.3 eV": 1.29, "0 to 1.5 eV": 0.81}, "shares_at_the_fermi_level_percent": {"Nb 4d": 76, "Ta 5d": 9, "Au 5d": 5, "Rh 4d": 2, "the rest": 8}, "states_at_the_fermi_level_per_eV_per_atom_of_its_element": {"Ta 5d": 0.97, "Nb 4d": 1.61, "Rh 4d": 0.53, "Au 5d": 0.33}}, "ground_state": {"method": "r²SCAN", "program": "our DFT code", "energy_above_hull_meV_per_atom": 17, "magnetic_order": "none"}, "notes_on_the_results": {"notes": ["Within 1.5 eV of the Fermi level the density of states, per eV and atom and averaged over about 0.1 eV, is highest (1.37) at +0.05 eV. It stays above half of that from −0.18 to +0.93 eV. Within 1.5 eV of the Fermi level it is lowest (0.40) at +1.25 eV."]}, "run_times": {"this_property": ["Our DFT code, r²SCAN single point with density of states (16 atoms, 196 k-points, 1,183-point k-mesh for the density of states): 41 s on 16 vCPUs (AMD EPYC)."]}}